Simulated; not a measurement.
{"formula": "NaTa2Te4", "space_group": "C2/m", "property": "optical response and colour of a metal", "method": {"name": "r²SCAN+rVV10", "program": "dft", "known_error": "In our tests on 21 metals, its reflectance near 633 nm missed the measured one by 4 percentage points in the median, but by 19 to 28 in copper, TiN and AuAl₂, and in an earlier test by 38 in VN."}, "notes": ["The spectrum is that of independent particles, without local fields or spin–orbit coupling. The free electrons' damping isn't calculated, but taken as 0.1 eV. The transitions between bands are smeared by 0.1 eV, and their lifetimes, which would smooth peaks and dips, are left out.", "A reflectance is a flat surface's at normal incidence, and the colour is that of its mirror reflection in daylight. They and ε are means over polarisations. The film is free-standing and has that mean ε, and the sunlight is AM1.5G. The sphere is far smaller than the wavelength, and a value for a range is a mean over photon energy. The dip is the lowest clear local minimum from 390 to 750 nm, and its place is only rough.", "The lowest plasmon is taken as the first energy at which ε₁ rises through zero with an ε₂ under 2, or under 5 if that zero is sharp. The strongest peak of energy loss can lie far higher. Over 8 eV ε₁ often grazes zero, so the plasmon can be many eV wide, and another zero could have counted. Its energy hasn't been tested against measurement."], "values": {"unscreened_plasma_energy_of_free_electrons_eV": 1.95, "least_unscreened_plasma_energy_over_polarisations_eV": 1.49, "polarisation_of_plasmon_and_onset": "in the direction in which the crystal conducts best", "lowest_plasmon_eV": 17.84, "interband_onset_eV": null, "reflectance_percent": {"450 nm": 34, "550 nm": 33, "633 nm": 35, "650 nm": 34}, "permittivity_at_633_nm": {"ε1": 8.5, "ε2": 7.0}, "dip_in_reflectance": {"wavelength_nm": 720, "reflectance_percent": 30}, "interband_ε2": {"0.5 eV": 8.7, "0.75 eV": 15, "1 eV": 14, "1.25 eV": 6.8, "1.5 eV": 7.1, "2 eV": 7.2, "3 eV": 9.2, "5 eV": 12}, "colour_CIELAB": {"L*": 64, "a*": 3, "b*": -1, "C*": 3}, "sunlight_absorbed_by_an_opaque_piece_percent": 65, "daylight_through_a_10_nm_film_percent": 51, "width_of_hyperbolic_range_eV": 0.0, "absorption_of_a_small_sphere_in_water_um2_per_um3": {"400 to 700 nm": 10, "700 to 1350 nm": 5.3}, "mean_interband_ε2_from_800_to_2500_nm": 11}, "structure": {"cell": {"a": 16.602, "b": 3.597, "c": 6.644, "beta": 108.91}, "sites": [["Na", "2a", 0, 0, 0], ["Ta", "4i", 0.2542, 0, 0.3202], ["Te", "4i", 0.1178, 0, 0.478], ["Te", "4i", 0.3432, 0, 1.0058]], "relaxed_in": "r²SCAN+rVV10", "starting_structure": "a guess, made by putting other elements into another crystal's structure, and relaxing or resizing it with learned potentials"}, "ground_state": {"method": "r²SCAN+rVV10", "program": "dft", "energy_above_hull_meV_per_atom": 0, "magnetic_order": "none"}, "notes_on_the_results": {"notes": ["The free electrons' plasma energy is 1.95 eV (2.6 along b, 1.5 nearly perpendicular to the bc plane and 1.5 at 9° from c). The plasmon is given for light polarised in the direction in which the crystal conducts best. That polarisation's ε₁ first rises through zero at 0.49 eV, but with an ε₂ of 22 that is too damped to count as a plasmon. The lowest zero that is sharp, or has little loss, is the plasmon at 17.84 eV.", "Up to 8 eV, the mean ε₂ of the transitions between bands has local peaks of 21 at 0.9 eV and 13 at 4.9 eV. For light polarised in the direction in which the crystal conducts best, the ε₂ of the transitions between bands is already over 1 at 0.3 eV, the lowest energy that is looked at, so no onset is given. A clear window, in which it stays under 1 just above the plasmon, is looked for only where the plasmon lies under 5 eV.", "At 633 nm, by axis, ε is 3.1 + 12i along b, 9.7 + 2.6i at 4° from a and 13 + 6.8i nearly perpendicular to the ab plane. Depending on the polarisation, the reflectance runs from 28 to 41%, a contrast of 13 points.", "Between 0.5 and 5 eV, a small sphere of it in water absorbs with its most prominent peak at 1.64 eV, where its cross-section for each volume is 8.2 μm² per μm³ and ε is 0.55 + 8.7i for the polarisation that absorbs most. By 5 eV that cross-section has risen further, to 34. The sphere's plasmon needs ε₁ near −3.5 and a small ε₂.", "From 4.95 eV to 6.84 eV, ε₁ is negative for one polarisation and positive for another, and that is the widest of several such stretches. But to count as hyperbolic it has to be larger in size than ε₂ in both, and no such range is 0.05 eV wide. Within that stretch it comes nearest at 5.68 eV, where ε is −2.9 + 9.9i at 14° from c and 3.6 + 12i at 33° from a."]}, "run_times": {"this_property": ["r²SCAN+rVV10 single point with independent-particle optics (7 atoms, 405 k-points, 112 bands, k·p interpolation between the k-points): 48 s on 16 vCPUs (Intel Xeon)."]}}